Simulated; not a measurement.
{"formula": "Y4Pt2In5", "space_group": "P2/m", "property": "Bader charges", "method": {"name": "r²SCAN, with Bader's analysis of the density", "program": "our DFT code", "known_error": "In our tests on over 100 crystals, our DFT code's and VASP's mean charges of an element differed by 0.01 e in the median, and by about 0.3 e at most, in perchlorates, where our DFT code's match a calculation with all the electrons."}, "notes": ["Sites are numbered by element in the order of the structure's list, and are given only where an element's atoms differ by 0.05 e or more.", "A Bader charge is not an oxidation state: in a salt it's usually smaller, and in an alloy it also counts how the atoms share the space.", "Our own script averages the atoms' charges, and gives any maximum of the density on a bond between two like atoms of a non-metal or metalloid to those atoms.", "Electrons between the atoms, as in an electride, count as an atom's unless the density has a maximum there.", "The values leave out spin–orbit coupling."], "structure": {"cell": {"a": 7.665, "b": 3.611, "c": 9.73, "beta": 94.23}, "sites": [["Y", "2m", 0.2742, 0, 0.5574], ["Y", "2m", 0.3255, 0, 0.1407], ["Pt", "2n", 0.4276, 0.5, 0.3603], ["In", "1b", 0, 0.5, 0], ["In", "2n", 0.0472, 0.5, 0.3178], ["In", "2n", 0.3228, 0.5, 0.8477]], "relaxed_in": "r²SCAN", "starting_structure": "a calculated one from the Alexandria database"}, "values": {"mean_charges_e": {"Y": 1.65, "Pt": -1.74, "In": -0.62}, "charges_of_unlike_sites_e": {"Y1": 1.68, "Y2": 1.61}, "mean_basin_volumes_Å3": {"Y": 16.3, "Pt": 26.6, "In": 30.0}}, "ground_state": {"method": "r²SCAN", "program": "our DFT code", "energy_above_hull_meV_per_atom": 61, "magnetic_order": "none"}, "run_times": {"this_property": ["Our DFT code, r²SCAN single point with Bader charges (11 atoms, 320 k-points): 17 s on 16 vCPUs (AMD EPYC)."]}}